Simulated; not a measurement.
{"formula": "C19H17ClO2", "space_group": "P-1", "property": "orbital make-up of the electronic states", "method": {"name": "r²SCAN+rVV10, with Löwdin's projections of the states", "program": "our DFT code", "known_error": "In our tests on 61 crystals, our DFT code and VASP agreed within 0.05 eV on a centre and 1 point on a share nine times in ten, but another choice of orbitals often changes a share by 10 to 60% of itself, and typically moves a centre by 0.1 eV, or by 0.3 for an early metal's d and 0.7 for a metal's p."}, "notes": ["Our DFT code projects the states on free atoms' orbitals, made orthogonal by Löwdin's method, and our own script averages over energy, so counts and shares are approximate.", "A shell's centre is the mean energy of the middle 80% of its filled states, over all its element's atoms, and its marks are the means around their 10% and 90% points. Its count includes its share of the bonds, so a formally empty shell has one too.", "What a shell has below the lowest energy that is counted, as in the 2s bands of N, O and F, is left out, so its count can be short.", "Energies are from the valence-band top, and states are counted down to −12 eV. A shell may have gaps between its marks, so its centre is a mean and needn't be a level. Weight in a distant band can pull a mark far out, and the centre too.", "The shares of the highest filled and the lowest empty state are means over any states that are degenerate with them. Those within 0.3 eV can differ, since a flatter band nearby can outweigh that state.", "The rest of the states lies in shells that aren't named, such as most elements' outer s, or in no orbital, as between the atoms.", "The remaining notes are on the crystal's structure and ground state.", "In a crystal of molecules, the gap in r²SCAN+rVV10 was typically 35 to 45% narrower than by G₀W₀ in our tests."], "values": {"filled_shells": {"C 2p": {"electrons_per_atom": 2.8, "centre_eV": -4.96, "lower_mark_eV": -9.3, "upper_mark_eV": -1.3}, "H 1s": {"electrons_per_atom": 0.7, "centre_eV": -5.6, "lower_mark_eV": -9.6, "upper_mark_eV": -2.8}, "O 2p": {"electrons_per_atom": 4.4, "centre_eV": -4.32, "lower_mark_eV": -7.7, "upper_mark_eV": -0.7}, "Cl 3p": {"electrons_per_atom": 5.1, "centre_eV": -3.06, "lower_mark_eV": -6.4, "upper_mark_eV": -1.9}}, "shares_within_0.3_eV_of_the_valence_band_top_percent": {"C 2p": 66, "O 2p": 28, "H 1s": 4, "Cl 3p": 1, "the rest": 2}, "shares_within_0.3_eV_of_the_conduction_band_bottom_percent": {"C 2p": 58, "O 2p": 21, "H 1s": 6, "Cl 3p": 6, "the rest": 8}, "shares_of_the_highest_filled_state_percent": {"C 2p": 67, "O 2p": 27, "H 1s": 3, "Cl 3p": 1, "the rest": 2}, "shares_of_the_lowest_empty_state_percent": {"C 2p": 58, "O 2p": 22, "H 1s": 9, "Cl 3p": 5, "the rest": 7}}, "structure": {"cell": {"a": 6.59, "b": 10.469, "c": 10.794, "alpha": 101.64, "beta": 90.92, "gamma": 91.5}, "sites": [["C", "2i", 0.0119, 0.4984, 0.2244], ["C", "2i", 0.0121, 0.4236, 0.6568], ["C", "2i", 0.0739, 0.81, 0.9269], ["C", "2i", 0.0843, 0.2687, 0.4195], ["C", "2i", 0.1099, 0.6778, 0.9613], ["C", "2i", 0.1405, 0.5885, 0.8343], ["C", "2i", 0.1414, 0.8506, 0.2166], ["C", "2i", 0.1409, 0.9168, 0.3419], ["C", "2i", 0.1937, 0.4341, 0.5941], ["C", "2i", 0.2818, 0.8804, 0.9344], ["C", "2i", 0.2964, 0.9006, 0.4252], ["C", "2i", 0.2992, 0.7686, 0.1721], ["C", "2i", 0.3121, 0.6993, 0.036], ["C", "2i", 0.3235, 0.5978, 0.7711], ["C", "2i", 0.3482, 0.5204, 0.6522], ["C", "2i", 0.436, 0.779, 0.9539], ["C", "2i", 0.4529, 0.8172, 0.3824], ["C", "2i", 0.4544, 0.7525, 0.2567], ["C", "2i", 0.4946, 0.6883, 0.832], ["H", "2i", 0.0183, 0.3554, 0.9892], ["H", "2i", 0.0578, 0.6857, 0.5979], ["H", "2i", 0.0158, 0.8648, 0.1551], ["H", "2i", 0.0168, 0.9805, 0.3735], ["H", "2i", 0.0556, 0.1979, 0.4795], ["H", "2i", 0.1095, 0.6436, 0.3848], ["H", "2i", 0.1529, 0.5074, 0.176], ["H", "2i", 0.1463, 0.2203, 0.3301], ["H", "2i", 0.2797, 0.9597, 0.0178], ["H", "2i", 0.2963, 0.9512, 0.5232], ["H", "2i", 0.3857, 0.606, 0.0327], ["H", "2i", 0.3781, 0.3692, 0.1463], ["H", "2i", 0.4224, 0.3119, 0.7762], ["H", "2i", 0.4281, 0.1745, -0.004], ["H", "2i", 0.4276, 0.1983, 0.5525], ["H", "2i", 0.4466, 0.2551, 0.2349], ["H", "2i", 0.4898, 0.527, 0.6038], ["O", "2i", 0.085, 0.148, 0.1018], ["O", "2i", 0.2339, 0.3639, 0.4777], ["Cl", "2i", 0.3233, 0.9577, 0.8033]], "relaxed_in": "r²SCAN+rVV10", "starting_structure": "a measured one from the Crystallography Open Database"}, "ground_state": {"method": "r²SCAN+rVV10", "program": "our DFT code", "energy_above_hull_meV_per_atom": 188, "magnetic_order": "none"}, "notes_on_the_results": {"notes": ["The remaining notes are on the crystal's structure and ground state.", "Its volume ends 5% smaller than in the measured structure from which it began. The calculation leaves out thermal and zero-point expansion."]}, "run_times": {"this_property": ["Our DFT code, r²SCAN+rVV10 single point with density of states (78 atoms, 36 k-points, 324-point k-mesh for the density of states): 7.4 min on 16 vCPUs (Intel Xeon)."]}}